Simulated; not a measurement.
{"formula": "PdRh3Te6", "space_group": "R3", "property": "plasma frequency and Fermi velocity", "method": {"name": "r²SCAN", "program": "The DFT code and BoltzTraP2 26.3.1", "known_error": "In our tests on 28 metals, its plasma frequencies missed the measured ones by 13% in the median and were mostly too high, most of all in the magnets Fe and FeSn, at 1.7 and 2.6 times the measured."}, "notes": ["BoltzTraP2 interpolated the bands from 464 irreducible k-points. The sums over the Fermi surface are at 300 K, without spin–orbit coupling. The plasma frequency is Drude's, unscreened. All electrons are taken to have one mean free path λ, which isn't calculated. Correlations that make electrons heavier are left out."], "structure": {"cell": {"a": 6.814, "c": 17.664}, "sites": [["Pd", "3a", 0, 0, 0], ["Rh", "3a", 0, 0, 0.2005], ["Rh", "3a", 0, 0, 0.5009], ["Rh", "3a", 0, 0, 0.7018], ["Te", "9b", 0.0002, 0.6946, 0.1022], ["Te", "9b", 0.0369, 0.3648, 0.2669]], "relaxed_in": "r²SCAN", "starting_structure": "a calculated one from the Alexandria database"}, "values": {"plasma_frequency_eV": 2.62, "rms_fermi_velocity_1e5_m_per_s": 3.19, "resistivity_times_mean_free_path_1e-16_ohm_m2": 24.2, "lowest_plasma_frequency_eV": 2.56, "highest_plasma_frequency_eV": 2.75, "resistivity_times_mean_free_path_along_best_axis_1e-16_ohm_m2": 22.6, "resistivity_times_mean_free_path_along_worst_axis_1e-16_ohm_m2": 25.2}, "ground_state": {"method": "r²SCAN", "program": "dft", "energy_above_hull_meV_per_atom": 63, "magnetic_order": "none"}, "notes_on_the_results": {"notes": ["The plasma frequency is 2.56 eV in the ab plane and 2.75 along c, with a root mean square of 2.62. On their own k-mesh, these sums have 0.61 states per eV and atom at the Fermi level.", "The resistivity times λ is 25.2 × 10⁻¹⁶ Ω m² in the ab plane and 22.6 along c, with a harmonic mean of 24.2."]}, "run_times": {"this_property": ["r²SCAN single point with band energies, 5 runs (10 atoms, 6×6×6 k-mesh): from 23 s (bands at 464 k-points) to 39 s (bands at 320 k-points) on 16 vCPUs, summing to 2.6 min.", "BoltzTraP2, band interpolation and Boltzmann transport, 3 runs (10 atoms, 4 bands): from 2 s (60 irreducible k-points) to 3 s (464 irreducible k-points) on 4 vCPUs (Intel Xeon), summing to 8 s.", "Together these used 42 vCPU-minutes."]}}